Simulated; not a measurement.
{"formula": "LaPdCuSb2", "space_group": "P4/nmm", "property": "orbital make-up of the electronic states", "method": {"name": "r²SCAN, with Löwdin's projections of the states", "program": "our DFT code", "known_error": "In our tests on 61 crystals, our DFT code and VASP agreed within 0.05 eV on a centre and 1 point on a share nine times in ten, but another choice of orbitals often changes a share by 10 to 60% of itself, and typically moves a centre by 0.1 eV, or by 0.3 for an early metal's d and 0.7 for a metal's p."}, "notes": ["Our DFT code projects the states on free atoms' orbitals, made orthogonal by Löwdin's method, and our own script averages over energy, so counts and shares are approximate.", "A shell's centre is the mean energy of the middle 80% of its filled states, over all its element's atoms, and its marks are the means around their 10% and 90% points. Its count includes its share of the bonds, so a formally empty shell has one too.", "Energies are from the Fermi level, and states are counted down to −12 eV, or −17 for La 5d, Sb 5s and Sb 5p. A shell may have gaps between its marks, so its centre is a mean and needn't be a level. Weight in a distant band can pull a mark far out, and the centre too.", "Densities of states are of both spins, and are converged to about 5%, except beside narrow peaks and in dips. Those at the Fermi level are averaged over about 0.1 eV, so beside a steep edge they take in its tail.", "The rest of the states lies in shells that aren't named, such as most elements' outer s, or in no orbital, as between the atoms. Most metals' empty p shells aren't projected on, so their neighbours' counts and shares take in part of that weight.", "The d shell of La is wide enough to take in part of the neighbours' states, so its weight in the filled states and at the Fermi level can be too high.", "The f shell of La is empty in the free atom, so its count is mixed in from other states, and its weight in the filled states and at the Fermi level depends much on the projection.", "These states are calculated without spin–orbit coupling, which would split Sb 5p."], "structure": {"origin_choice": 2, "cell": {"a": 4.652, "c": 10.363}, "sites": [["La", "2c", 0.25, 0.25, 0.2365], ["Pd", "2a", 0.75, 0.25, 0], ["Cu", "2c", 0.25, 0.25, 0.6246], ["Sb", "2b", 0.75, 0.25, 0.5], ["Sb", "2c", 0.25, 0.25, 0.8677]], "relaxed_in": "r²SCAN", "starting_structure": "a calculated one from the Open Quantum Materials Database"}, "values": {"filled_shells": {"La 5d": {"electrons_per_atom": 2.1, "centre_eV": -2.63, "lower_mark_eV": null, "upper_mark_eV": -0.4}, "La 4f": {"electrons_per_atom": 0.2, "centre_eV": -1.65, "lower_mark_eV": -4.8, "upper_mark_eV": -0.2}, "Pd 4d": {"electrons_per_atom": 9.4, "centre_eV": -3.18, "lower_mark_eV": -4.7, "upper_mark_eV": -1.4}, "Cu 3d": {"electrons_per_atom": 9.7, "centre_eV": -3.68, "lower_mark_eV": -4.6, "upper_mark_eV": -2.6}, "Sb 5s": {"electrons_per_atom": 1.6, "centre_eV": -9.86, "lower_mark_eV": -11.5, "upper_mark_eV": -4.1}, "Sb 5p": {"electrons_per_atom": 3.6, "centre_eV": -3.54, "lower_mark_eV": -5.9, "upper_mark_eV": -0.8}}, "states_at_the_fermi_level_per_eV_per_atom": 0.48, "mean_states_per_eV_per_atom_in_ranges_from_the_fermi_level": {"−1.5 to 0 eV": 0.54, "−0.3 to 0 eV": 0.41, "0 to 0.3 eV": 0.38, "0 to 1.5 eV": 0.44}, "shares_at_the_fermi_level_percent": {"Sb 5p": 41, "La 5d": 23, "Pd 4d": 15, "La 4f": 6, "Cu 3d": 6, "Sb 5s": 3, "the rest": 6}, "states_at_the_fermi_level_per_eV_per_atom_of_its_element": {"La 5d": 0.54, "La 4f": 0.15, "Pd 4d": 0.37, "Cu 3d": 0.14, "Sb 5s": 0.035, "Sb 5p": 0.49}}, "ground_state": {"method": "r²SCAN", "program": "our DFT code", "energy_above_hull_meV_per_atom": 46, "magnetic_order": "none"}, "notes_on_the_results": {"notes": ["Part of La 5d lies far down, among the s bands, which pull its lower mark down to −7.8 eV, so that isn't given as a value.", "Within 1.5 eV of the Fermi level the density of states, per eV and atom and averaged over about 0.1 eV, is highest (1.75) at the upper end of that range. Within 1.5 eV of the Fermi level it is lowest (0.18) at +0.65 eV."]}, "run_times": {"this_property": ["Our DFT code, r²SCAN single point with density of states (10 atoms, 256 k-points, 1,372-point k-mesh for the density of states): 25 s on 16 vCPUs (AMD EPYC)."]}}